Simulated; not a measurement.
{"formula": "Hf3Zr3NiSn2", "space_group": "P-62m", "property": "optical response and colour of a metal", "method": {"name": "r²SCAN", "program": "dft", "known_error": "In our tests on 21 metals, its reflectance near 633 nm missed the measured one by 4 percentage points in the median, but by 19 to 28 in copper, TiN and AuAl₂, and in an earlier test by 38 in VN."}, "notes": ["The spectrum is that of independent particles, without local fields or spin–orbit coupling. The free electrons' damping isn't calculated, but taken as 0.1 eV. The transitions between bands are smeared by 0.1 eV, and their lifetimes, which would smooth peaks and dips, are left out.", "A reflectance is a flat surface's at normal incidence, and the colour is that of its mirror reflection in daylight. They and ε are means over polarisations. The film is free-standing and has that mean ε, and the sunlight is AM1.5G. The sphere is far smaller than the wavelength, and a value for a range is a mean over photon energy.", "The lowest plasmon is taken as the first energy at which ε₁ rises through zero with an ε₂ under 2, or under 5 if that zero is sharp. The strongest peak of energy loss can lie far higher. Over 8 eV ε₁ often grazes zero, so the plasmon can be many eV wide, and another zero could have counted. Its energy hasn't been tested against measurement."], "structure": {"cell": {"a": 7.861, "c": 3.551}, "sites": [["Hf", "3f", 0.2395, 0, 0], ["Zr", "3g", 0.6028, 0, 0.5], ["Ni", "1b", 0, 0, 0.5], ["Sn", "2c", "1/3", "2/3", 0]], "relaxed_in": "r²SCAN", "starting_structure": "a guess, made by putting other elements into another crystal's structure, and relaxing or resizing it with learned potentials"}, "values": {"unscreened_plasma_energy_of_free_electrons_eV": 3.74, "least_unscreened_plasma_energy_over_polarisations_eV": 1.99, "polarisation_of_plasmon_and_onset": "along c", "lowest_plasmon_eV": 16.67, "interband_onset_eV": null, "reflectance_percent": {"450 nm": 43, "550 nm": 49, "633 nm": 52, "650 nm": 52}, "permittivity_at_633_nm": {"ε1": 0.7, "ε2": 18}, "interband_ε2": {"0.5 eV": 48, "0.75 eV": 25, "1 eV": 20, "1.25 eV": 22, "1.5 eV": 25, "2 eV": 17, "3 eV": 12, "5 eV": 9.6}, "colour_CIELAB": {"L*": 76, "a*": -1, "b*": 6, "C*": 7}, "sunlight_absorbed_by_an_opaque_piece_percent": 47, "daylight_through_a_10_nm_film_percent": 28, "width_of_hyperbolic_range_eV": 0.0, "absorption_of_a_small_sphere_in_water_um2_per_um3": {"400 to 700 nm": 16, "700 to 1350 nm": 5.2}, "mean_interband_ε2_from_800_to_2500_nm": 26}, "ground_state": {"method": "r²SCAN", "program": "dft", "energy_above_hull_meV_per_atom": 0, "magnetic_order": "none"}, "notes_on_the_results": {"notes": ["The free electrons' plasma energy is 3.74 eV (2.0 across c and 5.8 along c). The plasmon is given for light polarised along c, where the crystal conducts best. That polarisation's ε₁ first rises through zero at 2.98 eV, but with an ε₂ of 8.5 that is too damped to count as a plasmon. The lowest zero that is sharp, or has little loss, is the plasmon at 16.67 eV.", "Up to 8 eV, the mean ε₂ of the transitions between bands has a local peak of 25 at 1.5 eV. For light polarised along c, the ε₂ of the transitions between bands is already over 1 at 0.3 eV, the lowest energy that is looked at, so no onset is given. A clear window, in which it stays under 1 just above the plasmon, is looked for only where the plasmon lies under 5 eV.", "At 633 nm, by axis, ε is 3.4 + 18i across c and −4.7 + 19i along c. Depending on the polarisation, it reflects 49% across c and 58% along c, a contrast of 9 points.", "The absorption of a small sphere of it in water has no strong, clear peak between 0.5 and 5 eV, but rises to 48 μm² per μm³ by 5 eV. The sphere's plasmon needs ε₁ near −3.5 and a small ε₂.", "From 0.74 eV to 2.98 eV, ε₁ is negative for one polarisation and positive for another, and that is the widest of several such stretches. But to count as hyperbolic it has to be larger in size than ε₂ in both, and no such range is 0.05 eV wide. Within that stretch it comes nearest at 1.11 eV, where ε is 15 + 19i across c and −15 + 19i along c."]}, "run_times": {"this_property": ["r²SCAN single point with independent-particle optics (9 atoms, 432 k-points, 173 bands, k·p interpolation between the k-points): 2.0 min on 4 vCPUs (AMD EPYC)."]}}